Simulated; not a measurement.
{"formula": "BiCu3S3", "space_group": "P2_12_12_1", "property": "point defect", "of": {"defect": "interstitial H"}, "method": {"name": "DD-RSH-CAM supercell at one k-point, with the atoms held where r²SCAN left them after a search in PBEsol, and corrected for its size", "program": "VASP 6.6.1, with our DFT code for the band gap and the permittivities, and pydefect 0.10.1 for the correction", "known_error": "Hydrogen's levels were 0.13 eV from measured ones on average in eight semiconductors."}, "notes": ["Charges from +1 to −1 were calculated, in a supercell of 56 atoms whose images lie 10.2 Å apart. There, at one mean-value k-point, away from Γ, VASP relaxed twelve defect structures with PBEsol, and then, with r²SCAN, the best at each charge that the defect held. A relaxation stops, often at its first step in the second functional, once it is predicted to gain under 4 meV more in the first or 8 meV in the second, and that gain is counted. One that runs out of steps may have up to 50 meV left. The size correction (after Kumagai and Oba) uses a static permittivity of 12.9 to 15.9 by axis.", "Only its likeliest places were calculated, so a lower one may have been missed. Only the nearest neighbours are listed, so longer bonds may be left out.", "The remaining notes are on the crystal's structure and ground state.", "r²SCAN puts Cu's and Ag's filled d levels too high, so such a compound's gap is typically 0.6 to 1.1 eV too narrow, and can close.", "With spin–orbit coupling a gap in r²SCAN is usually too narrow, so it needn't be nearer the real one than the gap without."], "caution": "The crystal's structure or ground state is in some doubt; see the notes after the results.", "structure": {"cell": {"a": 6.659, "b": 7.73, "c": 10.46}, "sites": [["Bi", "4a", 0.1232, 0.1961, 0.263], ["Cu", "4a", 0.0256, 0.5599, 0.5417], ["Cu", "4a", 0.0645, 0.1734, 0.5962], ["Cu", "4a", 0.1282, 0.3637, 0.9145], ["S", "4a", 0.0932, 0.8088, 0.4271], ["S", "4a", 0.1019, 0.8271, 0.0585], ["S", "4a", 0.118, 0.5514, 0.7491]], "relaxed_in": "r²SCAN", "starting_structure": "a measured one from the Crystallography Open Database"}, "values": {"host_band_gap_eV": 2.04, "stable_charges": [1, -1], "transition_levels": [{"charges": "+1/-1", "above_valence_band_eV": 1.3, "below_conduction_band_eV": 0.74}]}, "ground_state": {"method": "r²SCAN", "program": "our DFT code", "energy_above_hull_meV_per_atom": 12, "magnetic_order": "none"}, "notes_on_the_results": {"notes": ["VASP then ran DD-RSH-CAM on three of the defect's structures and on the perfect cell, with the atoms held. Those are the states that were stable in r²SCAN or might become so, and the hybrid hasn't tested any other charge. The valence-band top is the perfect cell's highest level, moved by r²SCAN's step from its k-point to the true top, and the gap of 2.0 eV is DD-RSH-CAM's by our DFT code. These values leave out spin–orbit coupling, which narrows the ground state's gap by 0.38 eV. DD-RSH-CAM's share of exact exchange falls from 100% at short range to 10% at long range, which is the inverse of the crystal's electronic permittivity, and is half way between at 0.4 Å. In our tests DD-RSH-CAM gives Cu₂O its measured gap, but makes those of CuCl, CuBr and CuI 0.5 to 0.8 eV too wide.", "As the Fermi level rises through the gap, the defect's charge goes from +1 to −1. (+1/−1) lies 1.30 eV above the valence-band top and 0.74 eV below the conduction-band bottom. It takes more than one electron at once (negative U), and there the charge 0 lies 0.22 eV higher.", "Counting from the valence-band top, the study from r²SCAN's energies, in HSE06's gap of 1.7 eV, has (+1/−1) at 0.97 eV. That puts (+1/−1) 0.74 eV below HSE06's conduction-band bottom.", "At a charge of +1, it has 1 S at 1.35 Å, and one Cu atom has moved 1.1 Å off its site. At a charge of −1, it has 2 Bi at 1.87 to 2.10 Å, and one S atom has moved 0.7 Å away from it.", "The remaining notes are on the crystal's structure and ground state.", "The ground state's band edges weren't searched for again with spin–orbit coupling, so its gap with that may be too wide."]}, "run_times": {"this_property": ["Our DFT code, r²SCAN DFPT permittivity and Born charges with their ground state (28 atoms, 54 k-points, further k-points of its own for the field's response): 5.7 min on 16 vCPUs (Intel Xeon).", "Our DFT code, RPA@r²SCAN dielectric matrix at one q-point with its ground state (28 atoms, 2 k-points, 2,246 empty bands, 100 eV screening cutoff): 1.7 min on 16 vCPUs (AMD EPYC).", "Our DFT code, DD-RSH-CAM single point (28 atoms, 36 k-points): 6.9 min on 32 vCPUs (Intel Xeon).", "Our DFT code, DD-RSH-CAM's screened stand-in single point with band energies (28 atoms, 36 k-points, bands at 4 k-points): 12 min on 32 vCPUs (Intel Xeon).", "Our DFT code, r²SCAN single point (28 atoms, 24 k-points): 42 s on 4 vCPUs (AMD EPYC).", "Our DFT code, HSE06 single point with band energies (28 atoms, 36 k-points, bands at 4 k-points): 11 min on 32 vCPUs (Intel Xeon).", "Our DFT code, r²SCAN single point with band energies (28 atoms, 54 k-points, bands at 4 k-points): 18 s on 16 vCPUs (Intel Xeon).", "Our DFT code, r²SCAN DFPT Γ-point phonons, permittivity and Born charges with their ground state (28 atoms, 54 k-points, further k-points of its own for the field's response): 6.0 min on 16 vCPUs (AMD EPYC).", "pydefect, finite-size charge corrections, 14 runs: 2 to 3 s each on 4 vCPUs, summing to 32 s.", "Its runs, timed or not, include those on the perfect crystal, and the semilocal search for the defect's structures."]}}